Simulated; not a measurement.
{"formula": "RbZr2(AsO4)3", "space_group": "R-3c", "property": "band gap under pressure", "method": {"name": "r²SCAN, from cells of slightly less and more volume with the shape and atoms relaxed, at 0 K", "program": "dft", "known_error": "In our tests of r²SCAN on nine mostly stiff crystals without moments, the gap's dE/d ln V was on average 1.0 eV from the measured one and its dE/dP 7 meV per GPa, though a soft crystal's error per GPa can be many times that."}, "notes": ["The remaining notes are on the crystal's structure and ground state.", "The gap in r²SCAN is typically 20 to 30% too narrow, by our tests."], "caution": "Some of these results are doubtful; see the notes after them.", "structure": {"cell": {"a": 9.046, "c": 25.158}, "sites": [["Rb", "6b", 0, 0, 0], ["Zr", "12c", 0, 0, 0.1491], ["As", "18e", 0.281, 0, 0.25], ["O", "36f", 0.03, 0.195, 0.9014], ["O", "36f", 0.0576, 0.2091, 0.197]], "relaxed_in": "r²SCAN", "starting_structure": "a calculated one from the Materials Project"}, "values": {"gap_slope_with_pressure_meV_per_GPa": null, "gap_slope_with_log_volume_eV": null, "least_direct_gap_slope_with_log_volume_eV": -4.6, "hydrostatic_bulk_modulus_GPa": 100}, "ground_state": {"method": "r²SCAN", "program": "dft", "energy_above_hull_meV_per_atom": 0, "band_gap_eV": 5.22, "magnetic_order": "none"}, "notes_on_the_results": {"notes": ["With 2% less and more volume (steps of 0.02 in ln V), and the shape and atoms relaxed, the pressure changes by +2.04 and −1.98 GPa, which is a bulk modulus of 100 GPa. Each 1% of volume changes a by 0.43% and c by 0.15%.", "The r²SCAN gap changes by +104 meV when squeezed and by −116 meV when stretched. Those make no single slope, as the bottom of the conduction bands moves to another k-point when stretched. The squeezed side alone gives a dE/d ln V of −5.22 eV and the stretched side −5.80, and neither counts as a result.", "The least direct gap changes by +93 meV when squeezed and by −92 meV when stretched, so its dE/d ln V is −4.60 eV and its dE/dP is 45.8 meV per GPa."]}, "run_times": {"this_property": ["r²SCAN relaxation in a fixed cell, 7 runs (36 atoms, 4×4×4 k-mesh): from 19 s (3 steps) to 35 s (6 steps) on 16 vCPUs (AMD EPYC), summing to 2.8 min.", "r²SCAN single point with band energies, 3 runs (36 atoms, 16 k-points): from 13 s to 17 s (both of those: bands at 26 k-points) on 16 vCPUs (AMD EPYC), summing to 44 s.", "Together these used 57 vCPU-minutes."]}}